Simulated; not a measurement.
{"formula": "GaAlSb2", "space_group": "I-42d", "property": "vacancy", "of": {"defect": "Sb vacancy", "charge": 0}, "method": {"name": "r²SCAN+rVV10 supercell, relaxed in a fixed cell", "program": "dft", "known_error": "In 25 pure metals the vacancy's energy was 0.3 eV from the measured one on average and up to 1.1 eV off, and five vacancies other than O's in compounds with a gap were 0.2 to 1.1 eV too low; no alloy or metallic compound was checked, and of magnetic compounds only two oxides, whose O vacancies were 0.3 and 0.9 eV too high."}, "notes": ["It is in a supercell of 64 atoms that repeats every 12.3 Å.", "In the compound the chemical potential of Sb is at most its element's, and wherever it is lower, the vacancy costs less by as much.", "Only the neutral defect was calculated, though in a crystal with a gap a charged one may cost less.", "The values leave out spin–orbit coupling.", "The remaining notes are on the crystal's structure and ground state.", "Without spin–orbit coupling, a narrow gap in r²SCAN+rVV10 of a compound of Sb, Te, Hg or Tl can be too wide as well as too narrow.", "With spin–orbit coupling a gap in r²SCAN+rVV10 is usually too narrow, so it needn't be nearer the real one than the gap without."], "values": {"formation_energy_with_its_atom_put_in_its_element_eV": 3.7, "the_same_with_no_atom_moved_eV": 4.19, "element_as": "rhombohedral Sb (space group R-3m)", "change_of_net_moment_muB": null}, "structure": {"cell": {"a": 6.141, "c": 12.228}, "sites": [["Ga", "4a", 0, 0, 0], ["Al", "4b", 0, 0, 0.5], ["Sb", "8d", 0.2476, 0.25, 0.125]], "relaxed_in": "r²SCAN+rVV10", "starting_structure": "a calculated one from the Alexandria database"}, "ground_state": {"method": "r²SCAN+rVV10", "program": "dft", "energy_above_hull_meV_per_atom": 3, "magnetic_order": "none"}, "notes_on_the_results": {"notes": ["Relaxing moves the nearest atoms: 2 Ga by 0.51 Å inwards on average; 2 Al by 0.46 Å inwards on average. The distances that shorten by 0.4 Å or more, to under 3.6 Å, are 2 Al–Ga from 4.33 to 3.11 Å.", "It has no moment in this cell, where both spins share an odd number of electrons equally, though a lone vacancy would have at least one unpaired. The crystal's gap in r²SCAN+rVV10 is 1.10 eV, and the vacancy leaves 4.0 empty states in it, about 0.8 eV above the valence band (from 0.5 to 0.9 eV in this cell), and 1.0 empty states about 0.1 eV above the valence band. Its filled levels lie in the valence band or near it, so any electrons that it frees lie that low, which doesn't rule out a deep donor.", "A learned potential (PET-OMat) gave DFT its first guess, and found no other low minimum by pushing the atoms around this vacancy. From the undistorted crystal, DFT reached the same energy."]}, "run_times": {"this_property": ["The learned potential PET-OMat, relaxations of a supercell with a vacancy (63 atoms, 1 defect position): 74 s on 16 vCPUs (AMD EPYC).", "r²SCAN+rVV10 relaxation in a fixed cell, 3 runs (9 k-points): from 60 s (64 atoms, 5 steps) to 97 s (63 atoms, 9 steps) on 16 vCPUs (AMD EPYC), summing to 4.1 min.", "r²SCAN+rVV10 single point, 6 runs (63 atoms): from 31 s (9 k-points) to 1.7 min (9 k-points, spin-polarised) on 16 vCPUs (AMD EPYC), summing to 6.7 min.", "r²SCAN+rVV10 single point, 2 runs (8 atoms): 9 s (72 k-points) and 11 s (128 k-points) on 4 vCPUs (AMD EPYC).", "Together these used 3.2 vCPU-hours.", "Its runs, timed or not, include those on the perfect crystal, but not any shared ones behind its element's energy."]}}